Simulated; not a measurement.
{"formula": "Nb6GaSn", "space_group": "Amm2", "property": "plasma frequency and Fermi velocity", "method": {"name": "r²SCAN", "program": "The DFT code and BoltzTraP2 26.3.1", "known_error": "In our tests on 28 metals, its plasma frequencies missed the measured ones by 13% in the median and were mostly too high, most of all in the magnets Fe and FeSn, at 1.7 and 2.6 times the measured."}, "notes": ["BoltzTraP2 interpolated the bands from 625 irreducible k-points. The sums over the Fermi surface are at 300 K, without spin–orbit coupling. The plasma frequency is Drude's, unscreened. All electrons are taken to have one mean free path λ, which isn't calculated. Correlations that make electrons heavier are left out."], "structure": {"cell": {"a": 4.764, "b": 6.25, "c": 9.674}, "sites": [["Nb", "2a", 0, 0, 0], ["Nb", "2b", 0.5, 0, 0.2644], ["Nb", "4d", 0, 0.2455, 0.2394], ["Nb", "4e", 0.5, 0.2381, 0.527], ["Ga", "2a", 0, 0, 0.4804], ["Sn", "2b", 0.5, 0, 0.788]], "relaxed_in": "r²SCAN", "starting_structure": "a calculated one from the Alexandria database"}, "values": {"plasma_frequency_eV": 2.9, "rms_fermi_velocity_1e5_m_per_s": 3.24, "resistivity_times_mean_free_path_1e-16_ohm_m2": 20.8, "lowest_plasma_frequency_eV": 2.29, "highest_plasma_frequency_eV": 3.44, "resistivity_times_mean_free_path_along_best_axis_1e-16_ohm_m2": 15.0, "resistivity_times_mean_free_path_along_worst_axis_1e-16_ohm_m2": 31.3}, "ground_state": {"method": "r²SCAN", "program": "dft", "energy_above_hull_meV_per_atom": 43, "magnetic_order": "none"}, "notes_on_the_results": {"notes": ["The plasma frequency is 3.44 eV along a, 2.84 along b and 2.29 along c, with a root mean square of 2.90. On their own k-mesh, these sums have 0.55 states per eV and atom at the Fermi level.", "The resistivity times λ is 15.0 × 10⁻¹⁶ Ω m² along a, 21.9 along b and 31.3 along c, with a harmonic mean of 20.8."]}, "run_times": {"this_property": ["r²SCAN single point with band energies (8 atoms, 336 k-points, bands at 97 k-points): 36 s on 4 vCPUs (Intel Xeon).", "r²SCAN single point with band energies, 4 runs (8 atoms, 336 k-points): from 15 s (bands at 258 k-points) to 21 s (bands at 625 k-points) on 16 vCPUs (AMD EPYC), summing to 73 s.", "BoltzTraP2, band interpolation and Boltzmann transport, 3 runs (8 atoms, 5 bands): from 3 s (97 irreducible k-points) to 5 s (625 irreducible k-points) on 4 vCPUs (AMD EPYC), summing to 11 s.", "Together these used 23 vCPU-minutes."]}}